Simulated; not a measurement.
{"formula": "Na8CeSi6O18", "space_group": "R-3m", "property": "relaxed structure and formation energy", "method": {"name": "r²SCAN", "program": "dft", "known_error": "On oxides and halides in our tests, it missed measured formation enthalpies by 0.07 eV per atom and volumes by 1% on average."}, "notes": ["The hull is built from a list of measured and predicted phases of these elements, in the same method. Most of those were relaxed by a learned potential and then loosely by DFT, which in a few left the potential's cell as it was.", "A label such as Na1 counts that element's sites, in the structure's order.", "The formation energy is relative to bcc Na, fcc Ce, diamond Si and O₂ molecules.", "Our list of phases has no other structure of this formula, so none was compared.", "The gap in r²SCAN is typically 20 to 30% too narrow, by our tests."], "values": {"formation_energy_eV_per_atom": -2.744, "energy_above_hull_meV_per_atom": 12, "cohesive_energy_eV_per_atom": 5.52, "band_gap_eV": 2.25, "gap_is_direct": true, "least_direct_gap_eV": 2.25, "density_g_per_cm3": 3.07, "volume_Å3_per_atom": 12.77, "magnetic_order": "none", "dimensions_of_bonding": 3, "is_polar": false, "nearest_neighbours_Å": {"Si–O": 1.58, "Ce–O": 2.23, "Na–O": 2.29}, "neighbours": {"Na1": "6 O (3 at 2.29 and 3 at 2.57 Å) [NaO₆ octahedron, uneven bonds, angles 71 to 103°]", "Na2": "8 O (2 at 2.31, 2 at 2.61 and 4 at 2.74 Å, the nearest two 180° apart) [NaO₈ hexagonal bipyramid]", "Na3": "8 O (4 at 2.68 and 4 at 2.69 Å)", "Ce": "6 O at 2.23 Å [CeO₆ octahedron, angles 83 to 97°]", "Si": "4 O (1 at 1.58, 1 at 1.62 and 2 at 1.65 Å) [SiO₄ tetrahedron, angles 103 to 118°]", "O1": "2 Si at 1.65 Å (161° apart) and 3 Na (1 at 2.61 and 2 at 2.69 Å)", "O2": "1 Si at 1.62 Å, 1 Ce at 2.23 Å and 3 Na (1 at 2.57 and 2 at 2.74 Å)", "O3": "1 Si at 1.58 Å and 4 Na (1 at 2.29, 1 at 2.31 and 2 at 2.68 Å)"}, "shortest_distances_of_other_pairs_Å": {"Na–Si": 3.12, "Na–Na": 3.21, "Si–Si": 3.24, "Na–Ce": 3.35, "Ce–Si": 3.59}, "lowest_mixture_of_other_formulas": [{"formula": "Na2Si2O5", "space_group": "P2_1/c", "share_of_atoms": 0.545, "formation_energy_eV_per_atom": -2.728, "structure_is_from": "the Materials Project"}, {"formula": "Na2SiO3", "space_group": "Cmc2_1", "share_of_atoms": 0.364, "formation_energy_eV_per_atom": -2.555, "structure_is_from": "the Materials Project"}, {"formula": "CeO2", "space_group": "Fm-3m", "share_of_atoms": 0.091, "formation_energy_eV_per_atom": -3.718, "structure_is_from": "the Materials Project"}], "energy_above_that_mixture_meV_per_atom": 12}, "measured": ["Measured at an unlisted temperature: a = 10.442 Å and c = 13.216 Å (Wang et al., Chemistry of Materials, 2011; COD 4000750). The relaxed volume is 1.3% larger. In the measured cell, the relaxed fractional coordinates put every atom within 0.16 Å of its measured place.", "Measured: volume 12.61 Å³/atom (296 K, diffraction)."], "structure": {"cell": {"a": 10.471, "c": 13.319}, "sites": [["Na", "6c", 0, 0, 0.2512], ["Na", "9d", 0.5, 0, 0.5], ["Na", "9e", 0.5, 0, 0], ["Ce", "3a", 0, 0, 0], ["Si", "18h", 0.1497, 0.8503, 0.5666], ["O", "18g", 0.2511, 0, 0.5], ["O", "18h", 0.0943, 0.9057, 0.1075], ["O", "18h", 0.1141, 0.8859, 0.675]], "relaxed_in": "r²SCAN", "before_relaxation": {"source": "a measured one from the Crystallography Open Database", "space_group": "R-3m", "cell": {"a": 10.442, "c": 13.216}, "sites": [["Na", "6c", 0, 0, 0.2633], ["Na", "9d", 0.5, 0, 0.5], ["Na", "9e", 0.5, 0, 0], ["Ce", "3a", 0, 0, 0], ["Si", "18h", 0.1489, 0.8511, 0.5692], ["O", "18g", 0.2502, 0, 0.5], ["O", "18h", 0.0951, 0.9049, 0.1086], ["O", "18h", 0.11, 0.89, 0.6753]]}}, "notes_on_the_results": {"notes": ["DFT reaches this structure both by itself and after a learned potential has taken the relaxation's first steps. No distortion of lower symmetry was looked for, except any that an order of spins or orbitals brings, so the crystal may be unstable against one.", "Through its 6 O, Na1 shares faces with 3 Na and 1 Ce, edges with 3 Na, and corners with 6 Si. Through its 8 O, Na2 shares faces with 2 Na, edges with 4 Na, 2 Ce and 4 Si, and corners with 4 Na and 2 Si. Through its 8 O, Na3 shares edges with 6 Na and 6 Si, and corners with 8 Na. Through its 6 O, Ce shares faces with 2 Na, edges with 6 Na, and corners with 6 Si. Through its 4 O, Si shares edges with 5 Na, and corners with 3 Na, 1 Ce and 2 Si (Si–O–Si 161°).", "The relaxed crystal is itself among the listed phases, and the Materials Project or the COD lists a sample in its space group.", "No moments survive from a start with parallel spins.", "The band gap is direct, at Γ. The conduction bands are as low at the zone-boundary point k = (0, 0, 1.5), to within 0.01 eV. Here k is in the reciprocal axes of the conventional cell."]}, "run_times": {"relaxation_and_ground_state": ["The learned potential PET-MAD, first guess at the structure, which DFT may not use (33 atoms): 10 s on 4 vCPUs (Intel Xeon).", "r²SCAN single point, 2 runs (33 atoms, 3×3×3 k-mesh, spin-polarised): 48 to 50 s each on 4 vCPUs (AMD EPYC).", "r²SCAN single point (33 atoms, 108 k-points): 12 s on 16 vCPUs (AMD EPYC).", "r²SCAN relaxation, 2 runs (33 atoms, 3×3×3 k-mesh): 25 s (5 steps) and 32 s (7 steps) on 16 vCPUs (AMD EPYC).", "r²SCAN single point with band energies (33 atoms, 3×3×3 k-mesh, bands at 24 k-points): 11 s on 16 vCPUs (AMD EPYC).", "r²SCAN single point with band energies (33 atoms, 3×3×3 k-mesh, bands at 6 k-points): 20 s on 4 vCPUs (AMD EPYC).", "Together these used 30 vCPU-minutes."]}}